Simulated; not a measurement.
{"property": "formation energy and charge levels of a defect in a 2D semiconductor or insulator", "host": "monolayer h-BN (honeycomb)", "formula": "BN", "defect": "Si on a site of B beside an adatom of H", "symbol": "Si_B–H_ad", "series": ["Atoms on a site of B, beside an adatom of H, in monolayer h-BN, with what is put in changing", "Monolayers with Si on the site of a cation beside H as an adatom, with the host changing"], "method": "Plane-wave PAW DFT in our DFT code, on a free-standing monolayer that repeats only in its plane, with no symmetry and no vibrations. r²SCAN+rVV10 made 84 rough relaxations in a cell of 50 sites at one k-point, from different sites, remade bonds, random moves and net spins, and from the lowest neutral shapes among 120 relaxations in the learned potential PET-MAD and in another. r²SCAN+rVV10 relaxed the lowest few at each charge in the main cell of 162 sites at Γ, and HSE06, which has no dispersion here, relaxed the lowest few of those, and each charge's shape at the next. r²SCAN+rVV10 also tried HSE06's lowest. rev-vdW-DF2 relaxed only r²SCAN+rVV10's lowest, or failing that HSE06's. Each of these three functionals has its own lattice, which is held. Forces were brought under 0.025 eV/Å. The charges from −2 to +2 were tried. The screened hybrid is a single point on HSE06's structure. It is r²SCAN with a share of exact exchange that follows the sheet's calculated screening, from 18% at short range to 100% at long range. Spin–orbit coupling is only in the values that name it, which are single points with any moment along the normal. Each listed charge's lowest state in the main cell was tested by our DFT code's search for lower electronic states. A charged cell is corrected to a lone defect by our own form of the dielectric-slab correction (after Komsa and others, Phys. Rev. X 4, 031044), with r²SCAN+rVV10's static polarisabilities and the far atoms' potentials.", "lab_check_and_known_error": "This kind missed its lab check for levels, sites and ionisation energies, and passed it for the type of doping. The levels were measured by tunnelling in Mo and W dichalcogenides on substrates, while these sheets are free, and are themselves uncertain by 0.1 to 0.35 eV. With spin–orbit shifts added, HSE06's one-electron levels missed 21 measured depths by 0.30 eV on average (14% of the gap, against a mark of 10%), mostly by being shallower, and ordered 87% of clearly different pairs rightly. Its charge transition levels missed 12 by 0.29 eV (15%), the screened hybrid's by 0.27 (14%), and both ordered only 55% rightly. HSE06 had the measured type of doping in 24 of 26 cases, and the site, shape or spin in 10 of 14, some of them measured on thicker crystals, and two hosts' ionisation energies missed by 3% on average. Before doubtful measurements were set aside those were 25 of 29, 10 of 15 and, for three hosts, 6%. No formation energy was checked against a measurement. In r²SCAN+rVV10, and mostly in Mo and W dichalcogenides, a cell about twice as large moved formation energies and levels by 0.02 eV on average (under 1% of the mean energy or gap), though a shallow carrier's can move by 0.2. In that functional VASP repeated 49 formation energies to 0.02 eV on average (0.7% of their mean size), and 99 levels to under 0.01 eV (0.3% of the gap). In 59 cases from across this kind, a search with three times the starts found an HSE06 state that was over 0.1 eV lower (4% of a typical gap) at 10 of 195 charges, by up to 0.85 eV, though at none in a Mo or W dichalcogenide.", "definitions": "A defect counts as named while its guests stay near their sites and no other atom leaves its own by most of a bond. Other defects of the same atoms, such as swaps, weren't searched in full. Charge transition levels are thermodynamic, between the lowest shapes and spins found at each charge, and include the weakly screened energy of charging a sheet in vacuum. Of the band gaps, only the screened hybrid's and G₀W₀'s have that energy too, so a level just beyond another method's edge (a negative depth) can be inside a free sheet's gap. The screened hybrid's depths can be a few tenths of an eV too large, as its gap is mostly wider than G₀W₀'s and lacks spin–orbit coupling. A substrate or a dielectric would narrow the gap, and make donors and acceptors shallower. A carrier spreads over the cell if its mean weight on the outer half of the atoms is over 60% of that on all. A charge that is only such a carrier isn't counted, and a method that doesn't hold a charge has no value for its levels. A defect that is positive at mid-gap acts as a donor, and one that is negative as an acceptor, while a neutral one may still be a deep trap. There two charges are given where a level lies within 0.1 eV, and a neutral defect's spread carrier counts as given up. The screening length is 2π times the in-plane polarisability. One-electron levels are Kohn–Sham eigenvalues above that method's valence band, aligned by the far atoms with no charge correction. They're among the ten bands on either side of the last filled one, less those that spread over the cell. Without spin or spin–orbit coupling each holds two electrons. HSE06's solid reservoirs have r²SCAN+rVV10's cells, which are scaled to its own minimum unless they hold layers, chains or molecules. In a limit that is rich in one of the host's elements, the monolayer sets the other's, and no further compound is considered. A method in which the monolayer is unstable against its elements has no such limits. Heights count from the bent sheet, and nearest atoms are in Å from the defect's middle, with z along the normal. Moments are Hirshfeld's. A small v is a vacancy.", "notes": ["The bottom of this sheet's conduction band is a weakly bound state near the vacuum level, so depths from it are less sure.", "In HSE06 the level to the charge +2 lies well inside the valence band, and isn't listed.", "At the charge -1, r²SCAN+rVV10 didn't hold a further electron at the defect.", "At the charge -2, r²SCAN+rVV10 didn't hold a further electron at the defect.", "In the screened hybrid the charge +1 is stable over less than 0.15 eV, which is within the method's error."], "host_values": {"lattice_constants_Å": {"HSE06": [2.495], "r²SCAN+rVV10": [2.499], "rev-vdW-DF2": [2.509]}, "bonds_in_HSE06_Å": {"B–N": [1.44]}, "band_gap_eV": {"HSE06": 5.67, "screened hybrid": 7.72, "r²SCAN+rVV10": 5.21, "rev-vdW-DF2": 4.36, "r²SCAN+rVV10 with spin–orbit coupling": 5.21, "G₀W₀ from r²SCAN, on HSE06's structure": 7.34}, "valence_band_from_the_vacuum_eV": {"HSE06": -6.57, "screened hybrid": -7.85, "r²SCAN+rVV10": -6.04, "rev-vdW-DF2": -5.97, "r²SCAN+rVV10 with spin–orbit coupling": -6.04}, "static_screening_length_in_r²SCAN+rVV10_Å": 8.6, "formation_energy_eV_per_formula_unit": {"HSE06": -2.67, "r²SCAN+rVV10": -2.69, "rev-vdW-DF2": -2.55}}, "formation_energy_when_neutral_eV": {"caution": "Some of these results are doubtful; see the notes after them.", "from diamond-structure Si, H₂ gas and α-B": {"HSE06": 1.29, "r²SCAN+rVV10": 1.19, "rev-vdW-DF2": 1.3}, "on the two limits": "They are lower bounds, since a guest's own compounds with the host's elements may form first, which can raise them by several eV.", "B-rich, with Si from diamond-structure Si and H from H₂ gas": {"HSE06": 1.29, "r²SCAN+rVV10": 1.19, "rev-vdW-DF2": 1.3}, "N-rich, with Si from diamond-structure Si and H from H₂ gas": {"HSE06": -1.38, "r²SCAN+rVV10": -1.5, "rev-vdW-DF2": -1.25}, "notes_on_the_results": {"caution": ["The defect bends or strains the whole cell, so its energies depend on the cell's size, and a substrate would change them."]}}, "energy_to_part_it_into_its_two_neutral_defects_eV": {"HSE06": 4.07, "r²SCAN+rVV10": 4.02, "rev-vdW-DF2": 4.08}, "charge_with_the_Fermi_level_at_mid_gap": {"HSE06": "0", "screened hybrid": "0", "r²SCAN+rVV10": "0", "rev-vdW-DF2": "0"}, "charges_stable_within_the_gap": {"HSE06": [0], "screened hybrid": [1, 0]}, "charge_transition_levels": [{"transition": "(+1/0)", "caution": "Some of these results are doubtful; see the notes after them.", "from_the_vacuum_eV": {"HSE06": -7.75, "screened hybrid": -7.79, "r²SCAN+rVV10": -7.72, "rev-vdW-DF2": -7.82, "r²SCAN+rVV10 with spin–orbit coupling": -7.72}, "above_the_valence_band_eV": {"HSE06": -1.18, "screened hybrid": 0.05, "r²SCAN+rVV10": -1.68, "rev-vdW-DF2": -1.85, "r²SCAN+rVV10 with spin–orbit coupling": -1.68}, "below_the_conduction_band_eV": {"HSE06": 6.85, "screened hybrid": 7.67, "r²SCAN+rVV10": 6.89, "rev-vdW-DF2": 6.21, "r²SCAN+rVV10 with spin–orbit coupling": 6.89}, "notes_on_the_results": {"caution": ["At the charge +1 the carrier is lower when spread over the cell in HSE06 and r²SCAN+rVV10, where a higher state that holds it is counted."]}}], "agreement_of_the_methods": "HSE06, r²SCAN+rVV10 and rev-vdW-DF2 agree on the sign of the formation energy from the elements, and span 0.11 eV, or 8% of the largest. HSE06, screened hybrid, r²SCAN+rVV10 and rev-vdW-DF2 agree on its charge at mid-gap. From the vacuum, the 4 functionals' (+1/0) levels span 0.10 eV, or 2% of HSE06's gap.", "states": [{"charge": 1, "method": "HSE06", "net_spin_μB": 1, "structure": "One Si lies 0.81 Å along the normal and 0.09 Å sideways from a site of B, with 3 N at 1.68 (×2) and 1.82 Å. One H lies 1.14 Å along the normal and 0.96 Å sideways from a site of B, with 1 N at 1.02 Å. The sheet bends by 0.3 Å across the cell. The Si and the H are 2.24 Å apart.", "largest_moments_μB": ["Si 0.67", "N 0.08", "N 0.08", "N 0.06"], "Bader_charges_e": ["Si +2.37", "H +0.43"], "one_electron_levels_in_the_gap_eV": {"HSE06": ["4.89: up, empty, 64% on B, 23% on N, 10% on H", "4.99: up, empty, 58% on B, 28% on N, 11% on Si", "5.17: up, empty, 30% on B, 29% on N, 21% on Si, 20% on H", "5.56: up, empty, 44% on B, 35% on N, 12% on H, 10% on Si", "5.60: up, empty, 67% on B, 27% on N, 6% on Si", "2.50: down, empty, 61% on Si, 24% on N, 11% on B", "4.96: down, empty, 67% on B, 23% on N, 7% on H", "5.10: down, empty, 64% on B, 27% on N, 5% on Si", "5.41: down, empty, 32% on B, 31% on N, 28% on H, 8% on Si"], "r²SCAN+rVV10 with spin–orbit coupling": ["1.89: empty", "4.14: empty", "4.22 (×2): empty", "4.34: empty", "4.49: empty", "4.85 (×2): empty", "4.93: empty", "4.97: empty", "5.02: empty", "5.15 (×3): empty"]}, "charge_correction_eV": 0.91, "nearest_atoms": ["Si 0.22 0.13 1.04", "H -0.53 -0.30 -1.03", "N -0.97 -0.56 -0.15", "N 0.28 1.73 0.54", "N 1.64 -0.62 0.55", "B -2.27 0.21 -0.02", "B -0.95 -2.08 -0.02", "B -0.96 2.40 0.25", "B 1.60 -2.03 0.26", "B 2.85 0.17 0.40", "B 1.57 2.39 0.40", "N -2.20 1.62 0.10", "N 0.31 -2.71 0.11", "N 2.80 1.62 0.41"], "next_states_found": [{"higher_by_eV": {"HSE06": 0.18}, "net_spin_μB": 1, "structure": "One Si lies 0.88 Å along the normal and 0.14 Å sideways from a site of B, with 3 N at 1.69 (×2) and 1.82 Å. One H lies 1.50 Å from the sheet's middle plane, leaning from its nearest atom, with 1 N at 1.03 Å. The sheet bends by 0.8 Å across the cell. The Si and the H are 2.29 Å apart."}]}, {"charge": 0, "method": "HSE06", "net_spin_μB": 0, "structure": "One Si lies 0.81 Å along the normal from a site of B, with 1 H at 1.48 Å and 3 N at 1.70 Å. One H lies 2.30 Å along the normal from a site of B, with 1 Si at 1.48 Å. The sheet bends by 0.8 Å across the cell. The Si and the H are 1.48 Å apart.", "Bader_charges_e": ["Si +3.11", "H -0.71"], "one_electron_levels_in_the_gap_eV": {"HSE06": [], "r²SCAN+rVV10 with spin–orbit coupling": []}, "nearest_atoms": ["Si 0.00 0.00 1.51", "H 0.00 0.00 2.99", "N 0.00 1.58 0.88", "N 1.37 -0.79 0.88", "N -1.37 -0.79 0.88", "B -1.26 2.21 0.61", "B 2.54 -0.01 0.61", "B 1.26 2.21 0.61", "B 1.28 -2.20 0.61", "B -2.54 -0.01 0.62", "B -1.28 -2.20 0.62", "N 2.50 1.44 0.59", "N -2.50 1.45 0.59", "N 0.00 -2.89 0.59"], "next_states_found": [{"higher_by_eV": {"HSE06": 2.39}, "net_spin_μB": 0, "structure": "One Si lies 1.17 Å along the normal and 0.13 Å sideways from a site of B, with 3 N at 1.79 (×2) and 2.04 Å. One H lies 0.95 Å along the normal and 0.71 Å sideways from a site of B, with 1 N at 1.01 Å. The sheet bends by 0.4 Å across the cell. The Si and the H are 2.27 Å apart."}]}], "lowest_neutral_shapes_of_the_search": [{"method": "r²SCAN+rVV10, roughly, in the small cell", "above_the_lowest_eV": 0.0, "net_spin_μB": 0, "structure": "One Si lies 0.81 Å along the normal from a site of B, with 1 H at 1.48 Å and 3 N at 1.70 Å. One H lies 2.30 Å along the normal from a site of B, with 1 Si at 1.48 Å. The sheet bends by 0.5 Å across the cell. The Si and the H are 1.48 Å apart."}, {"method": "r²SCAN+rVV10, roughly, in the small cell", "above_the_lowest_eV": 2.41, "net_spin_μB": 0, "structure": "One Si lies 1.16 Å along the normal and 0.14 Å sideways from a site of B, with 3 N at 1.79 (×2) and 2.04 Å. One H lies 0.98 Å along the normal and 0.72 Å sideways from a site of B, with 1 N at 1.02 Å. The sheet bends by 0.3 Å across the cell. The Si and the H are 2.30 Å apart."}], "run_times": ["r²SCAN+rVV10 single point in our DFT code (50 atoms): 9 s on 4 vCPUs (AMD EPYC).", "r²SCAN+rVV10 rough relaxations of the search, up to eight in turn, in our DFT code, 15 runs (51 atoms): 25 to 1,853 s each on 4 vCPUs (AMD EPYC 9755).", "relaxations with a learned potential, and not DFT (51 atoms): 5 s on one shared H100.", "relaxations with the learned potential PET-MAD, and not DFT (51 atoms): 208 s on 16 vCPUs (AMD EPYC).", "r²SCAN+rVV10 single point in our DFT code, 5 runs (162 to 163 atoms): 28 to 116 s each on 16 vCPUs (AMD EPYC, AMD EPYC 9755).", "r²SCAN+rVV10 relaxation in our DFT code, 7 runs (163 atoms): 143 to 3,398 s each on 16 vCPUs (AMD EPYC 9755, Intel Xeon 6975P-C).", "HSE06 single point in our DFT code (162 atoms): 16 s on one H200.", "HSE06 relaxation in our DFT code, 8 runs (163 atoms): 13 to 28 s each on one H100.", "HSE06 search for a lower electronic state in our DFT code, 3 runs (163 atoms): 28 to 33 s each on one H100.", "r²SCAN+rVV10 search for a lower electronic state in our DFT code, 3 runs (163 atoms): 155 to 249 s each on 16 vCPUs (AMD EPYC 9755, Intel Xeon 6975P-C).", "screened hybrid single point in our DFT code (162 atoms): 33 s on one H200.", "screened hybrid single point with a search for a lower electronic state in our DFT code, 3 runs (163 atoms): 36 to 75 s each on one H100.", "rev-vdW-DF2 single point in our DFT code (162 atoms): 27 s on 16 vCPUs (AMD EPYC).", "rev-vdW-DF2 relaxation with a search for a lower electronic state in our DFT code, 3 runs (163 atoms): 212 to 365 s each on 16 vCPUs (AMD EPYC 9755, Intel Xeon Platinum 8124M).", "r²SCAN+rVV10 spin–orbit single point in our DFT code (162 atoms): 14 s on one H200.", "r²SCAN+rVV10 spin–orbit single point with a search for a lower electronic state in our DFT code, 3 runs (163 atoms): 12 to 21 s each on one H100."]}